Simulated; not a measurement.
{"formula": "Li2In5", "space_group": "P4/mbm", "property": "optical response and colour of a metal", "method": {"name": "r²SCAN", "program": "dft", "known_error": "In our tests on 21 metals, its reflectance near 633 nm missed the measured one by 4 percentage points in the median, but by 19 to 28 in copper, TiN and AuAl₂, and in an earlier test by 38 in VN."}, "notes": ["The spectrum is that of independent particles, without local fields or spin–orbit coupling. The free electrons' damping isn't calculated, but taken as 0.1 eV. The transitions between bands are smeared by 0.1 eV, and their lifetimes, which would smooth peaks and dips, are left out.", "A reflectance is a flat surface's at normal incidence, and the colour is that of its mirror reflection in daylight. They and ε are means over polarisations. The film is free-standing and has that mean ε, and the sunlight is AM1.5G. The sphere is far smaller than the wavelength, and a value for a range is a mean over photon energy.", "The lowest plasmon is taken as the first energy at which ε₁ rises through zero with an ε₂ under 2, or under 5 if that zero is sharp. The strongest peak of energy loss can lie far higher. Over 8 eV ε₁ often grazes zero, so the plasmon can be many eV wide, and another zero could have counted. Its energy hasn't been tested against measurement."], "structure": {"cell": {"a": 10.101, "c": 3.134}, "sites": [["Li", "4g", 0.1808, 0.6808, 0], ["In", "2c", 0, 0.5, 0.5], ["In", "8j", 0.0601, 0.2037, 0.5]], "relaxed_in": "r²SCAN", "starting_structure": "a calculated one from the Alexandria database"}, "values": {"unscreened_plasma_energy_of_free_electrons_eV": 6.77, "least_unscreened_plasma_energy_over_polarisations_eV": 6.46, "polarisation_of_plasmon_and_onset": "along c", "lowest_plasmon_eV": 11.32, "interband_onset_eV": null, "reflectance_percent": {"450 nm": 88, "550 nm": 88, "633 nm": 87, "650 nm": 87}, "permittivity_at_633_nm": {"ε1": -32, "ε2": 15}, "interband_ε2": {"0.5 eV": 214, "0.75 eV": 92, "1 eV": 54, "1.25 eV": 35, "1.5 eV": 25, "2 eV": 13, "3 eV": 3.6, "5 eV": 3.0}, "plasmonic_quality_−ε1/ε2_at_633_nm": 2.2, "colour_CIELAB": {"L*": 95, "a*": 0, "b*": 0, "C*": 0}, "sunlight_absorbed_by_an_opaque_piece_percent": 12, "daylight_through_a_10_nm_film_percent": 20, "width_of_hyperbolic_range_eV": 0.0, "absorption_of_a_small_sphere_in_water_um2_per_um3": {"400 to 700 nm": 5.9, "700 to 1350 nm": 1.4}, "mean_interband_ε2_from_800_to_2500_nm": 71}, "ground_state": {"method": "r²SCAN", "program": "dft", "energy_above_hull_meV_per_atom": 24, "magnetic_order": "none"}, "notes_on_the_results": {"notes": ["The free electrons' plasma energy is 6.77 eV (6.5 across c and 7.4 along c). The plasmon is given for light polarised along c, where the crystal conducts best. With the transitions between bands, the lowest plasmon lies at 11.32 eV, where that polarisation's ε₁ rises through zero and ε₂, with the free electrons' part, is 0.20.", "Up to 8 eV, the mean ε₂ of the transitions between bands has a local peak of 3.1 at 4.9 eV. For light polarised along c, the ε₂ of the transitions between bands is already over 1 at 0.3 eV, the lowest energy that is looked at, so no onset is given. A clear window, in which it stays under 1 just above the plasmon, is looked for only where the plasmon lies under 5 eV.", "At 633 nm, depending on the polarisation, it reflects 86% across c and 89% along c, a contrast of 3 points.", "The absorption of a small sphere of it in water has no strong, clear peak between 0.5 and 5 eV, but rises to 166 μm² per μm³ by 5 eV. The sphere's plasmon needs ε₁ near −3.5 and a small ε₂."]}, "run_times": {"this_property": ["r²SCAN single point with independent-particle optics (14 atoms, 180 k-points, 90-point k-mesh for the optics, 165 bands, k·p interpolation between the k-points): 57 s on 4 vCPUs (AMD EPYC)."]}}